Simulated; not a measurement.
{"formula": "InB3O6", "space_group": "C2", "property": "spontaneous polarisation and its reversal", "method": {"name": "r²SCAN, by the Berry phase along a path from a relaxed non-polar structure, at 0 K", "program": "The DFT code, with our own scripts for that structure, the path, the branch and the barrier", "known_error": "No measurement tests this route's polarisation, but those of 22 ferroelectric phases were typically 28% from the measured ones in our tests."}, "notes": ["The polarisation by this route is the change from the reference, a non-polar structure halfway to the reversed crystal, on the one branch that the Berry phase follows over 6 points of a path from there to the crystal, which are interpolated and not relaxed. It is the charge that this route carries, and one that moves other atoms, or turns whole molecules, can give another size or the opposite sign.", "The reference was relaxed with its symmetry held, and is given with its own axes, origin and order of sites.", "The shifts of the crystal's sites run from the reference to the crystal, and are measured from the mean of the O atoms.", "The reference is the top of the path. Another route could be easier.", "The ideal field comes from the path's steepest slope of the energy against the polarisation, with the whole crystal turning over at once. Real crystals switch at far lower fields, by moving the walls between domains, if they don't break down first.", "The search went on to far references, which take a large shear, or a shift of over 1.2 Å for some atom or 0.56 Å as a root mean square.", "Of six far references that were found, DFT was given only the two that a learned potential, PET-OMat, chose after relaxing each itself. No value here is the potential's.", "References were sought only in the crystal's primitive cell. An antipolar order that needs a larger cell wasn't tried, and could lie far lower, even below the crystal.", "The remaining notes are on the crystal's structure and ground state.", "The gap in r²SCAN is typically 20 to 30% too narrow, by our tests."], "caution": "Some of these results are doubtful; see the notes after them.", "values": {"spontaneous_polarisation_μC_per_cm2": null, "switching_barrier_upper_bound_meV_per_atom": 610, "polar_well_depth_upper_bound_meV_per_atom": null, "ideal_switching_field_upper_bound_MV_per_cm": 189, "polarisation_by_this_route_μC_per_cm2": 72.4, "its_components_along_the_axes_μC_per_cm2": {"b": -72.4}, "quanta_between_branches_μC_per_cm2": {"b": 79.8}, "shifts_along_the_polarisation_Å": {"In": 0.16, "B1": 0.74, "B2": 0.43, "O1": -0.12, "O2": 0.04, "O3": 0.08}, "reference_band_gap_eV": 2.71, "reference_energy_above_the_crystal_meV_per_atom": 610, "reference_structure": {"space_group": "P-4m2", "cell": {"a": 4.657, "c": 6.508}, "sites": [["In", "1a", 0, 0, 0], ["B", "1d", 0, 0, 0.5], ["B", "2g", 0, 0.5, 0.2842], ["O", "2e", 0, 0, 0.3038], ["O", "2g", 0, 0.5, 0.0823], ["O", "2g", 0, 0.5, 0.4746]]}}, "structure": {"cell": {"a": 6.169, "b": 5.973, "c": 6.522, "beta": 93.1}, "sites": [["In", "2a", 0, 0, 0], ["B", "2b", 0, 0.9042, 0.5], ["B", "4c", 0.2184, 0.2054, 0.7054], ["O", "4c", 0.0514, 0.0472, 0.6829], ["O", "4c", 0.1851, 0.7701, 0.4622], ["O", "4c", 0.2475, 0.7648, 0.0918]], "relaxed_in": "r²SCAN", "starting_structure": "a calculated one, made by putting other elements into a structure from the Materials Project or the Crystallography Open Database and relaxing it with the learned potential PET-OMat"}, "ground_state": {"method": "r²SCAN", "program": "dft", "energy_above_hull_meV_per_atom": 43, "magnetic_order": "none"}, "notes_on_the_results": {"notes": ["Those differ slightly, which adds to the error of any difference between the runs, and can by itself fail a check.", "The polarisation is given as this route's and not as the crystal's, since the route breaks covalent bonds of B and O, and so doesn't show that a field could reverse the crystal.", "The path has a gap at every point that was calculated.", "The reference lies so high that it says little of how firmly the crystal is polar, and no depth is given for the polar well.", "A far one, in space group F222, lies 1125 meV per atom above the crystal. It gives no polarisation, since it has no gap, or one under 0.15 eV, in r²SCAN (whose gaps are usually too narrow).", "A far one, in space group C2/m, lies 1341 meV per atom above the crystal. It gives no polarisation, since it has no gap, or one under 0.15 eV, in r²SCAN (whose gaps are usually too narrow)."]}, "run_times": {"this_property": ["r²SCAN relaxation, 4 runs (10 atoms, 72 k-points): from 9 s (2 steps) to 26 s (16 steps) on 4 vCPUs (Intel Xeon), summing to 78 s.", "r²SCAN relaxation, 4 runs (10 atoms): from 5 s (256 k-points, 2 steps) to 16 s (288 k-points, 8 steps) on 16 vCPUs (AMD EPYC), summing to 44 s.", "r²SCAN single point with band energies, 2 runs (10 atoms, 72 k-points): 5 s (bands at 8 k-points) and 18 s (bands at 100 k-points) on 4 vCPUs.", "r²SCAN single point with Berry-phase polarisation (10 atoms, 144 k-points): 12 s on 4 vCPUs (AMD EPYC).", "r²SCAN single point with Berry-phase polarisation, 5 runs (10 atoms, 144 k-points): 8 to 10 s each on 4 vCPUs, summing to 44 s.", "The learned potential PET-OMat, screening of polarisation-switching paths (10 atoms, 6 paths): 23 s on 4 vCPUs (Intel Xeon).", "r²SCAN single point (10 atoms, 726 k-points): 8 s on 16 vCPUs (AMD EPYC).", "Together these used 26 vCPU-minutes."]}}